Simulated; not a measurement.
{"formula": "Rb2MoO3(SeO3)", "space_group": "Pnma", "property": "Bader charges", "method": {"name": "r²SCAN, with Bader's analysis of the density", "program": "our DFT code", "known_error": "In our tests on over 100 crystals, our DFT code's and VASP's mean charges of an element differed by 0.01 e in the median, and by about 0.3 e at most, in perchlorates, where our DFT code's match a calculation with all the electrons."}, "notes": ["Sites are numbered by element in the order of the structure's list, and are given only where an element's atoms differ by 0.05 e or more.", "A Bader charge is not an oxidation state: in a salt it's usually smaller, and in an alloy it also counts how the atoms share the space.", "Our own script averages the atoms' charges, and gives any maximum of the density on a bond between two like atoms of a non-metal or metalloid to those atoms.", "The remaining notes are on the crystal's structure and ground state.", "In a wide-gap oxide of Ti, V, Nb, Ta, Mo or W, the gap in r²SCAN is typically 0 to 15% below the measured edge of absorption, by our tests."], "values": {"mean_charges_e": {"Rb": 0.89, "Mo": 2.76, "Se": 1.97, "O": -1.09}, "charges_of_unlike_sites_e": {"O1": -1.15, "O2": -1.07, "O3": -0.98, "O4": -1.17}, "mean_basin_volumes_Å3": {"Rb": 25.3, "Mo": 9.2, "Se": 17.7, "O": 16.2}}, "structure": {"cell": {"a": 7.811, "b": 6.204, "c": 14.424}, "sites": [["Rb", "4c", 0.1266, 0.25, 0.0328], ["Rb", "4c", 0.1578, 0.25, 0.2993], ["Mo", "4c", 0.1013, 0.25, 0.7691], ["Se", "4c", 0.0826, 0.25, 0.5623], ["O", "4c", 0.2578, 0.25, 0.4981], ["O", "4c", 0.329, 0.25, 0.7778], ["O", "8d", 0.0469, 0.0253, 0.8349], ["O", "8d", 0.1111, 0.0481, 0.6438]], "relaxed_in": "r²SCAN", "starting_structure": "a measured one from the Crystallography Open Database"}, "ground_state": {"method": "r²SCAN", "program": "our DFT code", "energy_above_hull_meV_per_atom": 0, "magnetic_order": "none"}, "run_times": {"this_property": ["Our DFT code, r²SCAN single point with Bader charges (40 atoms, 60 k-points): 25 s on 16 vCPUs (AMD EPYC)."]}}